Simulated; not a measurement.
{"formula": "DyCoH6", "space_group": "R-3m", "property": "band gap", "method": {"name": "HSE06, without phonons or spin–orbit coupling", "program": "our DFT code", "known_error": "In our tests on eight compounds of Cr, Fe, Co or Ni without moments, HSE06's gap was always wider than the measured one, by 0.5 to 2.3 eV, about as much as it lay above plain r²SCAN's."}, "notes": ["If this gap lies between the filled and the empty d levels of Co, HSE06 may overstate it, since in pyrite it sets such levels over 1 eV farther apart than GW does (Zhang and Jiang, 2021, Front. Chem. 9, 747972).", "Real 4f levels can lie within the gap, and absorb light below it.", "Coordinates of k are in the reciprocal axes of the conventional cell.", "The remaining notes are on the crystal's structure and ground state.", "Dy is calculated as trivalent, with its 4f electrons held in the core, so their moment and levels are left out. Its PAW file is pslibrary's, regenerated with an added f projector that was set by agreement with VASP."], "structure": {"cell": {"a": 4.279, "c": 11.014}, "sites": [["Dy", "3a", 0, 0, 0], ["Co", "3b", 0, 0, 0.5], ["H", "18h", 0.1645, 0.8355, 0.242]], "relaxed_in": "r²SCAN", "starting_structure": "a calculated one from the Alexandria database"}, "values": {"band_gap_eV": 2.41, "gap_type": "indirect", "valence_top_at": "Γ", "conduction_bottom_at": "zone-boundary point k = (0, 0.5, 1)", "least_direct_gap_eV": 3.49, "least_direct_gap_at": "Γ"}, "ground_state": {"method": "r²SCAN", "program": "our DFT code", "energy_above_hull_meV_per_atom": 0, "band_gap_eV": 1.86, "magnetic_order_without_4f_moments": "none"}, "run_times": {"this_property": ["Our DFT code, HSE06 single point with band energies (8 atoms, 196 k-points, bands at 4 k-points): 57 s on 16 vCPUs (Intel Xeon)."]}}